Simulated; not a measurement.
{"formula": "PdCrO2", "space_group": "R-3m", "property": "relaxed structure and ground state", "method": {"name": "PBEsol", "program": "dft", "in_general": "The crystal is relaxed with density functional theory in a plane-wave PAW code, using PBEsol, a GGA functional, with spin. DFT starts from a learned potential's guess (PET-MAD or PET-OMat) where that lies near the starting structure, and from the starting structure too where the guess goes far. A few collinear magnetic orders are tried wherever a moment survives, and the relaxation keeps the starting symmetry unless such an order lowers it. All this is at 0 K, for perfectly ordered crystals, without zero-point energy, spin–orbit coupling, a Hubbard U or long-range dispersion forces.", "caveats": ["The ground state's runs didn't search the filling of the open d or f shell, so a state of lower energy, perhaps with a gap, may have been missed."]}, "caution": "Some of these results are doubtful; see the notes after them.", "structure": {"cell": {"a": 2.858, "c": 18.229}, "sites": [["Pd", "3a", 0, 0, 0], ["Cr", "3b", 0, 0, 0.5], ["O", "6c", 0, 0, 0.1096]], "relaxed_in": "PBEsol", "starting_structure": "a calculated one from the Materials Project", "before_relaxation": {"space_group": "R-3m", "cell": {"a": 2.944, "c": 18.058}, "sites": [["Pd", "3a", 0, 0, 0], ["Cr", "3b", 0, 0, 0.5], ["O", "6c", 0, 0, 0.1113]]}}, "values": {"volume_Å3_per_atom": 10.75, "density_g_per_cm3": 7.36, "formation_energy_eV_per_atom": -1.398, "band_gap_eV": 0.0, "magnetic_order": "antiferromagnetic", "net_spin_moment_μB_per_formula_unit": 0.0, "largest_atomic_spin_moment_μB": 2.1}, "notes_on_the_results": {"notes": ["Relaxed PdCrO₂: space group R-3m, 4 atoms in the primitive cell, 10.75 Å³ per atom, 7.36 g/cm³", "Neighbours: Pd has 2 O at 2.00 Å (180° apart) and 6 Pd at 2.86 Å. Cr has 6 O at 1.95 Å [CrO₆ octahedron, angles 86 to 94°]. O has 3 Cr at 1.95 Å and 1 Pd at 2.00 Å. The shortest Cr–Cr distance is 2.86 Å and Pd–Cr 3.46 Å.", "Formation energy: −1.398 eV per atom, from fcc Pd (space group Fm-3m), bcc Cr (space group Im-3m) and O₂ molecules.", "Magnetism: antiferromagnetic, with no net moment. Spins are opposed in 2/3 of the Cr–Cr pairs at 2.86 Å. The spins form (110) layers 1.4 Å apart, two up and two down. The moments within atomic spheres, whose radii are about 0.4 of each atom's shortest bond and so grow with it, are Cr ±2.10 μB.", "This is the lowest state found from 13 collinear starts. On the structure relaxed from parallel spins, rougher runs with fewer k-points give the states these energies in meV per Cr, by the share of Cr–Cr pairs that are opposed: this order (2/3 at 2.92 Å, 1/3 at 5.06 Å and 1/3 at 6.21 Å), −71; 2/3 at 2.92 Å, 1/3 at 5.06 Å and 2/3 at 6.21 Å, −69; 2/3 at 2.92 Å, 2/3 at 5.06 Å and 1/3 at 6.21 Å, −55; 2/3 at 2.92 Å, 2/3 at 5.06 Å and 2/3 at 6.21 Å, −47; parallel, 0. With each relaxed and with the full k-points, this state lies 111 meV per Cr below parallel spins. The list leaves out further states, from −40 up.", "By our own fit to the orders' energies, the Cr–Cr pairs at 2.92 Å favour opposed spins, yet this order has 1/3 of them parallel. So a non-collinear order, which this search leaves out, is likely to be lower on the undistorted crystal, although this order's distortion can make up for that.", "This order strains the crystal by up to 0.7% and shifts atoms by up to 0.06 Å, which is averaged out in the structure above.", "Band gap (PBEsol): none, so it is a metal. Its electrons could fill whole bands, but these overlap the next by at least 0.71 eV. The density of states at the Fermi level, averaged over about 0.1 eV, is 0.16 per eV per atom."]}, "run_times": {"this_calculation": ["PBEsol single point, 16 runs: from 3 s (4 atoms, 256 k-points, spin-polarised) to 10 s (16 atoms, 128 k-points, spin-polarised, light settings) on 4 vCPUs (AMD EPYC), summing to 87 s.", "PBEsol single point, 3 runs (spin-polarised): from 11 s (16 atoms, 400 k-points, light settings) to 39 s (16 atoms, 1,568 k-points) on 16 vCPUs (AMD EPYC), summing to 69 s.", "PBEsol relaxation (4 atoms, 1,024 k-points, spin-polarised, 5 steps): 7 s on 4 vCPUs (AMD EPYC).", "PBEsol relaxation, 4 runs (spin-polarised): from 9 s (4 atoms, 6,125 k-points, 5 steps) to 33 s (8 atoms, 3,136 k-points, 5 steps) on 16 vCPUs (AMD EPYC), summing to 65 s.", "PBEsol single point with band energies (16 atoms, 1,568 k-points, bands at 386 k-points, spin-polarised): 39 s on 16 vCPUs (AMD EPYC).", "Together these used 52 vCPU-minutes."]}}